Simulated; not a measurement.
{"step": "Ta(CH3O)4N* → Ta(CH3O)3N* + CH3O*", "face": "ε-TaN(10-11)", "about": "Part of a network of reactions for the thermal atomic layer deposition of TaN on itself. The slab was cut from the crystal at rev-vdW-DF2's lattice (a = 5.210, c = 2.913 Å), and is 9.2 Å thick, with its lowest 58% of atoms held and N outermost. In rev-vdW-DF2 it had the lowest surface energy of 12 endings with the film's own formula, of 4 low-index faces that aren't polar, each in its smallest cell. In rev-vdW-DF2's tests of this slab with Cl, CO and an adatom, a finer k-mesh than the energies' moved an energy of adsorption by up to 0.02 eV (0.7%), a wider cell (where the site was the same) by 0.006 eV (0.3%), and more held layers by 0.03 eV (1.1%), where the percentages are of those energies' mean size. Vibrations are taken on a rigid slab, so by the reduced mass the stretch of a bond to one of its N, other than H's, can be a quarter or more too low. The film is taken to be this form of the crystal, though it may grow in another, or be amorphous.", "method": "Plane-wave PAW DFT in our DFT code. rev-vdW-DF2 made the structures and vibrations, from starts that learned potentials proposed, and r²SCAN+rVV10, optB88-vdW and RPBE are single points on those structures. optB88-vdW is close kin to rev-vdW-DF2, so their agreement shows little, and RPBE has no dispersion, so it binds large fragments too weakly. A star marks what is adsorbed. Each fragment is alone in its cell on a clean face, where a film that grows is crowded and rough. Energies are electronic, with no zero-point energy unless they say so. The slab is Ta84N84, with its lowest 98 atoms held, in a cell of 1.96 nm² by 27.5 Å, with a dipole correction. Its k-mesh is 2×2 shifted for structures and 2×2 shifted for energies, which are extrapolated from a Gaussian smearing of 0.2 eV. Each energy had a search for lower electronic states. rev-vdW-DF2's also tested for a magnet, and the other methods have spin only where it found one. Wavenumbers are with the slab held still, so by the reduced mass the stretch of a bond to one of its atoms is too low, by up to about half where that atom is much the lighter. Reactants and products are each at their lowest found, and apart, from runs that aren't among those timed here. Atoms count as bonded within 1.22 times the sum of their covalent radii plus 0.1 Å, and hollows of different stacking aren't told apart.", "search": "The learned potential PET-MAD began 18 scans and 40 guesses with the bonds half made, and refined the lowest, which it also tried at 24 other places. Another learned potential climbed from 32 copies of the lowest tops. DFT tried 3 of the lowest paths, and a lower one may exist. Moves between sites and conformers are taken to be faster than the step. One calculator jumped between all these structures, which is the likely cause of any warning on its trajectory's energy.", "known_errors": ["Against 15 barriers of small molecules on Ru, Rh, Ir and NiAl, derived from measurements (three are those of functionals that match molecular beams, one of them RPBE), the mean absolute error was 0.41 eV (46% of the mean size) in rev-vdW-DF2, 0.50 (55%) in r²SCAN+rVV10, 0.35 (39%) in optB88-vdW and 0.16 (18%) in RPBE. On average rev-vdW-DF2 put the 7 from the gas 0.56 eV (77%) too low, the 5 splittings on the surface 0.29 eV (31%) too low and the 3 recombinations 0.28 eV (22%) too high. In rev-vdW-DF2, 29 differences between them of over 0.2 eV (0.87 on average) were 58% off, and 86% had the right sign. So rev-vdW-DF2 missed our pass mark (0.2 eV and 25%, with differences under 50% off and 85% right in sign). RPBE met it. Trends between faces are barely tested. No measured case had a halogen, a precursor or a large ligand, or was on Mo or a silicide.", "In all 26 whole reactions that were checked against tabulated enthalpies (of metal halides, carbonyls and RuO₄), all four methods put the way from the gaseous precursor to the film too far uphill, by a mean 1.6 to 1.9 eV a molecule (47% to 57% of the mean size). Their spread doesn't show this error, and how it's shared among the steps is unknown.", "A random 162 steps were searched again on PET-MAD alone, about three times as hard and from another seed. In rev-vdW-DF2 its top was over 0.1 eV lower (about 14% of a typical barrier) in 24, and that much higher in 11. Only 10 of the lower ones were converged saddles that lead to the products, and those were at most 0.5 eV lower.", "As a test of the program alone, VASP made r²SCAN+rVV10 single points on the same structures for 1099 steps of smaller fragments without spin. Its barriers differed from our DFT code's by a mean 0.004 eV (0.6% of their mean size), and by at most 0.03."], "outcome": "The top is a saddle that was converged on DFT's forces, with a negative curvature along its mode. DFT relaxations from its two sides gave the structures before and after it. Those could stop at 0.05 eV/Å, so either may be a shelf and no true minimum.", "top_above_the_reactants_eV": {"rev-vdW-DF2": 0.3, "r²SCAN+rVV10": 0.24, "optB88-vdW": 0.33, "RPBE": 0.43, "range": "0.19 eV, 58% of their mean size (0.09 eV without RPBE)"}, "reaction_energy_eV": {"rev-vdW-DF2": -1.19, "r²SCAN+rVV10": -1.2, "optB88-vdW": -1.17, "RPBE": -1.08, "range": "0.12 eV, 10% of their mean size (0.03 eV without RPBE)", "signs": "agree"}, "rates": {"about": "By transition-state theory, at kT/h over the highest in free energy of the top and the two sides, with no tunnelling, diffusion or count of equivalent paths. Where two fragments meet, a constant is per site, and is to be multiplied by both coverages. The adsorbate's atoms vibrate harmonically on a rigid slab, with imaginary modes and those under 50 cm⁻¹ raised to that, which understates the entropy of what is loosely bound.", "°C": [200, 300, 400], "forward": {"rev-vdW-DF2_zero_point_change_to_the_top_eV": -0.07, "rev-vdW-DF2_prefactor_over_the_top_at_300_°C_per_s": "1.7e+13", "log10_rate_constant_per_s": {"rev-vdW-DF2": [10.7, 11.2, 11.6], "r²SCAN+rVV10": [11.4, 11.8, 12.0], "optB88-vdW": [10.4, 10.9, 11.3], "RPBE": [9.3, 10.1, 10.6], "range": [2.1, 1.7, 1.4], "range_without_RPBE": [1.0, 0.9, 0.7]}}, "backward": {"rev-vdW-DF2_zero_point_change_to_the_top_eV": -0.06, "rev-vdW-DF2_prefactor_over_the_top_at_300_°C_per_s": "1.1e+12", "log10_rate_constant_per_s": {"rev-vdW-DF2": [-3.2, -0.5, 1.3], "r²SCAN+rVV10": [-2.6, 0.0, 1.8], "optB88-vdW": [-3.2, -0.6, 1.3], "RPBE": [-3.4, -0.7, 1.2], "range": [0.8, 0.7, 0.6], "range_without_RPBE": [0.6, 0.6, 0.5]}}}, "in_rev-vdW-DF2": {"apart": {"Ta(CH3O)4N*": "Ta to 1 N and 2 Ta; O to 1 Ta (×2); N to 2 Ta", "Ta(CH3O)3N*": "Ta to 2 N and 4 Ta; O to 1 Ta (×2); N to 2 Ta", "CH3O*": "O to 2 Ta"}, "along_the_path": {"before": {"eV_against_the_top_on_the_structures_mesh": -0.1, "parting_Ta1–O16_Å": 2.25, "bonded": "Ta to 2 N and 3 Ta; C to 1 Ta; H to 1 Ta; O to 1 Ta (×2); N to 2 Ta"}, "top": {"eV_against_the_top_on_the_structures_mesh": 0.0, "parting_Ta1–O16_Å": 2.86, "bonded": "Ta to 2 N and 4 Ta; C to 1 Ta; O to 1 Ta (×2); N to 2 Ta"}, "after": {"eV_against_the_top_on_the_structures_mesh": -1.07, "parting_Ta1–O16_Å": 4.4, "bonded": "Ta to 2 N and 4 Ta; O to 1 Ta; O to 2 Ta; N to 2 Ta"}}, "at_the_top": {"bonds_to_the_slab_Å": {"Ta1–N(s)": [2.17, 2.41], "Ta1–Ta(s)": [2.87, 3.49, 3.57, 3.63], "C2–Ta(s)": [2.78], "O11–Ta(s)": [2.11], "O16–Ta(s)": [2.04], "N22–Ta(s)": [2.06, 2.16]}, "own_bonds_Å": {"Ta1–O6": 1.97, "C2–O6": 1.39, "Ta1–O11": 2.18, "C7–O11": 1.45, "C12–O16": 1.41, "Ta1–O21": 1.92, "C17–O21": 1.41, "Ta1–N22": 1.94}, "bader_charge_e": -1.27, "bader_charges_e": {"Ta1": 2.64, "C2": 0.51, "O6": -1.1, "C7": 0.45, "O11": -1.19, "C12": 0.51, "O16": -1.15, "C17": 0.54, "O21": -1.11, "N22": -1.47}, "work_function_eV": {"clean": 4.27, "with_it": 3.7}, "d_band_centre_of_the_bonded_atoms_when_clean_eV": 0.89, "largest_move_of_a_slab_atom_Å": 0.11, "wavenumbers_cm-1": "75i 42i 45 59 71 92 94 96 104 115 138 160 167 182 191 215 219 234 243 261 296 298 349 378 428 440 465 490 515 751 972 1014 1059 1086 1097 1111 1122 1123 1133 1134 1140 1152 1350 1357 1402 1410 1424 1426 1431 1435 1437 1438 1440 1459 2572 2630 2663 2907 2923 2929 2966 2967 2977 2982 3000 3009", "structure_Å": "Ta1 0.00 0.00 1.34; C2 -0.14 -2.94 2.17; H3 0.81 -3.40 1.76; H4 -0.39 -3.54 3.06; H5 -1.00 -3.08 1.46; O6 0.03 -1.60 2.50; C7 2.79 1.02 2.46; H8 2.67 0.09 3.04; H9 3.84 1.14 2.16; H10 2.46 1.87 3.07; O11 1.97 0.95 1.27; C12 -0.84 3.75 1.87; H13 -0.29 3.70 2.83; H14 -0.65 4.80 1.49; H15 -1.92 3.60 2.05; O16 -0.32 2.81 0.96; C17 -0.68 0.56 4.34; H18 0.14 0.00 4.83; H19 -0.86 1.49 4.91; H20 -1.59 -0.06 4.37; O21 -0.35 0.88 3.01; N22 -1.76 -0.24 0.55; Ta(s) -0.78 -0.78 -1.30; Ta(s) -1.23 2.43 -0.83; Ta(s) 2.50 -1.32 -0.93; N(s) 0.29 1.03 -0.81; Ta(s) 2.25 2.11 -0.46; N(s) 0.72 -1.54 -0.01; Ta(s) 0.19 -3.48 -0.54; Ta(s) -3.46 0.27 -0.50"}}, "notes": ["Whatever has over nine atoms other than H is in a wider cell than the rest. Each energy is taken against its own cell's clean slab."], "run_times": ["a search for a fragment's poses with the learned potential PET-MAD (190 atoms): 2,103 s on 16 vCPUs (Intel Xeon).", "a search for a step's saddles with the learned potential PET-MAD (190 atoms): 2,452 s on 16 vCPUs (Intel Xeon).", "rev-vdW-DF2 search for a saddle and its ends in our DFT code, with the learned potential PET-MAD choosing the steps, 2 runs (190 atoms): 6,575 to 10,564 s each on 16 vCPUs (Intel Xeon).", "rev-vdW-DF2 relaxation of a slab in our DFT code (168 atoms): 202 s on 16 vCPUs (Intel Xeon).", "a run of our DFT code that needed more memory, 2 runs (168 to 190 atoms): 312 to 388 s each on 16 vCPUs (AMD EPYC, Intel Xeon).", "rev-vdW-DF2 single point on a slab in our DFT code, with a search for lower electronic states, 2 runs (168 to 190 atoms): 890 to 1,950 s each on 32 vCPUs (AMD EPYC, Intel Xeon).", "r²SCAN+rVV10 single point on a slab in our DFT code, with a search for lower electronic states, 2 runs (168 to 190 atoms): 733 to 1,000 s each on 16 vCPUs (AMD EPYC, Intel Xeon).", "optB88-vdW single point on a slab in our DFT code, with a search for lower electronic states, 2 runs (168 to 190 atoms): 295 to 496 s each on 16 vCPUs (AMD EPYC, Intel Xeon).", "RPBE single point on a slab in our DFT code, with a search for lower electronic states, 2 runs (168 to 190 atoms): 244 to 431 s each on 16 vCPUs (Intel Xeon).", "rev-vdW-DF2 single point on a slab in our DFT code, with a search for lower electronic states (168 atoms): 192 s on 16 vCPUs (AMD EPYC).", "searches for saddles and their ends with a learned potential, and not DFT (190 atoms): 49 s on one shared H100.", "rev-vdW-DF2 force constants of an adsorbate by finite differences in our DFT code, 4 runs (190 atoms): 3,528 to 6,393 s each on 16 vCPUs (AMD EPYC, Intel Xeon)."]}